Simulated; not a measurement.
{"formula": "Bi2MoO6", "space_group": "Pca2_1", "property": "relaxed structure and formation energy", "method": {"name": "r²SCAN", "program": "dft", "known_error": "On oxides and halides in our tests, it missed measured formation enthalpies by 0.07 eV per atom and volumes by 1% on average. Its competing phases and elements may have used one too. Put on one zero, their energies agreed within 0.13 meV per atom in nine of ten, but about one magnetic run in fifty ended in another state."}, "notes": ["The values with spin–orbit coupling rest on a further run, with no atom moved. All the others leave it out. In our tests on four compounds of Pb, formation energies lay 0.12 eV per atom below measured enthalpies on average without the coupling, and 0.03 below with it.", "The hull is built from a list of measured and predicted phases of these elements, in the same method. Most of those were relaxed by a learned potential and then loosely by DFT, which in a few left the potential's cell as it was.", "In our tests the cohesive energies of 22 transition metals missed by 0.4 eV per atom on average, and a compound carries its elements' errors in proportion.", "Without spin–orbit coupling, which lowers free atoms of Tl, Pb, Bi and Po, the cohesive energy is too high.", "A label such as Bi1 counts that element's sites, in the structure's order.", "The formation energy is relative to rhombohedral Bi, bcc Mo and O₂ molecules."], "values": {"formation_energy_eV_per_atom": -1.745, "energy_above_hull_meV_per_atom": 0, "cohesive_energy_eV_per_atom": 4.77, "band_gap_eV": 2.39, "gap_is_direct": false, "least_direct_gap_eV": 2.43, "density_g_per_cm3": 8.07, "volume_Å3_per_atom": 13.94, "magnetic_order": "none", "formation_energy_with_spin_orbit_eV_per_atom": -1.638, "band_gap_with_spin_orbit_eV": 2.39, "least_direct_gap_with_spin_orbit_eV": 2.43, "dimensions_of_bonding": 3, "is_polar": true, "nearest_neighbours_Å": {"Mo–O": 1.76, "Bi–O": 2.18}, "neighbours": {"Bi1": "7 O (6 at 2.18 to 2.59 and 1 at 2.91 Å)", "Bi2": "6 O at 2.18 to 2.59 Å", "Mo": "6 O (4 at 1.76 to 1.85 and 2 at 2.28 to 2.29 Å) [MoO₆ octahedron, uneven bonds, angles 78 to 103°]", "O1 and O2": "1 Mo at 1.85 Å and 2 Bi at 2.40 to 2.57 Å", "O3": "2 Mo at 1.76 and 2.29 Å (158° apart)", "O4": "2 Mo at 1.77 and 2.28 Å (146° apart) and 1 Bi at 2.91 Å", "O5 and O6": "4 Bi at 2.18 to 2.59 Å"}, "shortest_distances_of_other_pairs_Å": {"Bi–Bi": 3.73, "Bi–Mo": 3.83, "Mo–Mo": 3.86}, "lowest_mixture_of_other_formulas": [{"formula": "Bi14Mo5O36", "space_group": "C2", "share_of_atoms": 0.679, "formation_energy_eV_per_atom": -1.665, "structure_is_from": "the Materials Project"}, {"formula": "Bi2Mo2O9", "space_group": "P2_1/c", "share_of_atoms": 0.321, "formation_energy_eV_per_atom": -1.857, "structure_is_from": "the Materials Project"}], "energy_above_that_mixture_meV_per_atom": -18}, "measured": ["Measured at an unlisted temperature: a = 5.482 Å, b = 16.199 Å and c = 5.509 Å (Teller et al., Acta Crystallographica C, 1984; COD 9011351). The relaxed volume is 2.6% larger. In the measured cell, the relaxed fractional coordinates put every atom within 0.15 Å of its measured place.", "The measured optical gap is 2.73 eV, from a Tauc plot for direct transitions, at an unstated temperature, by diffuse reflectance, on a powder of nanoparticles, taken here to be of the form with space group Pca2_1 (Tsay et al., Molecules, 2024).", "The measured linear thermal expansion is 6.8 × 10⁻⁶/K, along b, at 298 K, by x-ray diffraction (Krasheninnikova, thesis, 2017). In this crystal's measurements the axes have been renamed where needed, so that they should be the calculated cell's. The papers may name them otherwise.", "Measured: band gap 2.48 eV (orthorhombic Aurivillius (gamma), powder, UV-vis diffuse reflectance).", "Measured: density 8.26 g/cm³ (γ, koechlinite, pycnometry).", "Measured: density 8.281 g/cm³ (koechlinite, X-ray density).", "Measured: optical gap 2.7 eV (orthorhombic Aurivillius, approximate).", "Measured: volume 13.62 Å³/atom (diffraction).", "Measured: volume 13.59 Å³/atom (diffraction)."], "structure": {"cell": {"a": 5.54, "b": 16.318, "c": 5.551}, "sites": [["Bi", "4a", 0.0256, 0.0772, 0.0126], ["Bi", "4a", 0.0234, 0.5771, 0.5], ["Mo", "4a", 0.0073, 0.7496, 0.9806], ["O", "4a", 0.0723, 0.6431, 0.8836], ["O", "4a", 0.0816, 0.1445, 0.4004], ["O", "4a", 0.1973, 0.272, 0.7145], ["O", "4a", 0.2228, 0.7713, 0.6375], ["O", "4a", 0.2352, -0.0003, 0.7257], ["O", "4a", 0.2356, 0.4997, 0.211]], "relaxed_in": "r²SCAN", "before_relaxation": {"source": "a measured one from the Crystallography Open Database", "space_group": "Pca2_1", "cell": {"a": 5.482, "b": 16.199, "c": 5.509}, "sites": [["Bi", "4a", 0.018, 0.0768, 0], ["Bi", "4a", 0.0178, 0.5783, 0.4917], ["Mo", "4a", 0.0028, 0.7488, 0.9814], ["O", "4a", 0.0556, 0.6407, 0.8855], ["O", "4a", 0.0654, 0.1411, 0.4114], ["O", "4a", 0.1917, 0.2678, 0.729], ["O", "4a", 0.2121, 0.7634, 0.6264], ["O", "4a", 0.236, 0.0006, 0.715], ["O", "4a", 0.2406, 0.4983, 0.2038]]}}, "notes_on_the_results": {"notes": ["DFT reaches this structure both by itself and after a learned potential has taken the relaxation's first steps. No distortion of lower symmetry was looked for, except any that an order of spins or orbitals brings, so the crystal may be unstable against one.", "Through its 7 O, Bi1 shares edges with 6 Bi and 1 Mo, and corners with 2 Bi and 2 Mo. Through its 6 O, Bi2 shares edges with 6 Bi, and corners with 2 Bi (Bi–O–Bi 117°) and 2 Mo. Through its 6 O, Mo shares an edge with 1 Bi, and corners with 4 Bi and 4 Mo (Mo–O–Mo 146 to 158°).", "Only estimates put some other structures of this formula higher, so one may still be lower. They rest partly on a stored DFT result in the DFT code's r²SCAN+rVV10, shifted by a fit to the scale of the DFT code's r²SCAN, and partly on a structure that a learned potential relaxed, and DFT didn't. The nearest are in space groups Pbca and Cmce, and are estimated to lie about 45 and 45 meV per atom higher.", "The relaxed crystal is itself among the listed phases, one from the Materials Project, and the Materials Project or the COD lists a sample in its space group.", "No moments survive from a start with parallel spins.", "The band gap is indirect, from Γ to a point near k = (0.2, 0, 0). At their nearest, the two edges' k-points lie 0.23 Å⁻¹ apart. The least direct gap lies at a point near k = (0.16, 0, 0). Here k is in the reciprocal axes of the conventional cell.", "Without spin–orbit coupling, a wide gap in r²SCAN of an oxide of Bi is typically within about 10% of the measured edge of absorption."]}, "run_times": {"relaxation_and_ground_state": ["The learned potential PET-MAD, first guess at the structure, which DFT may not use (36 atoms): 17 s on 4 vCPUs (AMD EPYC).", "r²SCAN single point, 3 runs (36 atoms): from 19 s (12 k-points) to 1.7 min (18 k-points, spin-polarised) on 4 vCPUs, summing to 2.6 min.", "r²SCAN single point (36 atoms, 100 k-points): 53 s on 16 vCPUs (AMD EPYC).", "r²SCAN relaxation, 2 runs (36 atoms): 16 s (18 k-points, 7 steps) and 31 s (12 k-points, 8 steps) on 16 vCPUs.", "r²SCAN single point with band energies, 2 runs (36 atoms, 18 k-points): 19 s (bands at 48 k-points) and 28 s (bands at 12 k-points) on 16 vCPUs (AMD EPYC).", "r²SCAN+SOC single point with band energies (36 atoms, 12 k-points, bands at 15 k-points): 2.1 min on 16 vCPUs (Intel Xeon).", "Together these used 85 vCPU-minutes."]}}